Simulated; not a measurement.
{"formula": "Li2AgNbS4", "space_group": "Pmn2_1", "property": "Bader charges", "method": {"name": "r²SCAN, with Bader's analysis of the density", "program": "our DFT code", "known_error": "In our tests on over 100 crystals, our DFT code's and VASP's mean charges of an element differed by 0.01 e in the median, and by about 0.3 e at most, in perchlorates, where our DFT code's match a calculation with all the electrons."}, "notes": ["A Bader charge is not an oxidation state: in a salt it's usually smaller, and in an alloy it also counts how the atoms share the space.", "Our own script averages the atoms' charges, and gives any maximum of the density on a bond between two like atoms of a non-metal or metalloid to those atoms.", "The remaining notes are on the crystal's structure and ground state.", "r²SCAN puts Cu's and Ag's filled d levels too high, so such a compound's gap is typically 0.6 to 1.1 eV too narrow, and can close."], "values": {"mean_charges_e": {"Li": 0.89, "Ag": 0.48, "Nb": 1.97, "S": -1.06}, "mean_basin_volumes_Å3": {"Li": 3.8, "Ag": 22.3, "Nb": 14.5, "S": 33.5}}, "structure": {"cell": {"a": 7.933, "b": 6.874, "c": 6.541}, "sites": [["Li", "4b", 0.2475, 0.1679, 0], ["Ag", "2a", 0, 0.3485, 0.4939], ["Nb", "2a", 0, 0.6744, 0.0022], ["S", "2a", 0, 0.3559, 0.1061], ["S", "2a", 0, 0.6897, 0.6538], ["S", "4b", 0.2358, 0.8288, 0.1226]], "relaxed_in": "r²SCAN", "starting_structure": "a calculated one from the Alexandria database"}, "ground_state": {"method": "r²SCAN", "program": "our DFT code", "energy_above_hull_meV_per_atom": 9, "magnetic_order": "none"}, "run_times": {"this_property": ["Our DFT code, r²SCAN single point with Bader charges (16 atoms, 120 k-points): 50 s on 4 vCPUs (Intel Xeon)."]}}